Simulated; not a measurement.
{"formula": "V2O5", "space_group": "P2_1/m", "property": "point defect", "of": {"defect": "Cl on O's site", "site": ["O", "2e", 0.6765, 0.25, 0.0038]}, "method": {"name": "HSE06 supercell at one k-point, with the atoms held where r²SCAN+rVV10 left them after a search in PBEsol, and corrected for its size", "program": "VASP 6.6.1, with our DFT code for the band gap and the permittivities, and pydefect 0.10.1 for the correction", "known_error": "Twenty donors' levels were 0.13 eV from measured ones on average, but the eight deeper than 0.1 eV were 0.3 off and the worst 1.2."}, "notes": ["Charges from +1 to −1 were calculated, in a supercell of 84 atoms whose images lie 10.0 Å apart. There, at one mean-value k-point, away from Γ, VASP relaxed ten defect structures with PBEsol, and then, with r²SCAN+rVV10, the best at each charge that the defect held. A relaxation stops, often at its first step in the second functional, once it is predicted to gain under 4 meV more in the first or 8 meV in the second, and that gain is counted. One that runs out of steps may have up to 50 meV left. The size correction (after Kumagai and Oba) uses a static permittivity of 6 to 48 by axis. Of three sites it is on the one that is lowest at a charge of +1, by 1.00 and 2.43 eV in PBEsol. Its other charges were started only there, and on another site its levels may differ. Of the five sites that O has, only three were calculated.", "Only the nearest neighbours are listed, so longer bonds may be left out.", "In such a compound of V, HSE06's gap may be too wide as well as too narrow, and the levels' depths err with it.", "The remaining notes are on the crystal's structure and ground state.", "The measured crystal that matches it was made under high pressure, and may be only metastable at normal pressure.", "A real form can lie above another if it is made at high pressure or temperature. DFT can also misrank two forms, as r²SCAN puts rutile above anatase, and hcp Co above bcc.", "The gap in r²SCAN+rVV10 is typically 20 to 30% too narrow, by our tests."], "caution": "Some of these results are doubtful; see the notes after them.", "values": {"host_band_gap_eV": 2.89, "stable_charges": [1, 0], "further_charges_may_be_stable": true, "transition_levels": [{"charges": "+1/0", "above_valence_band_eV": 2.09, "below_conduction_band_eV": 0.8}]}, "structure": {"cell": {"a": 6.261, "b": 3.537, "c": 7.043, "beta": 90.46}, "sites": [["V", "2e", 0.1953, 0.25, 0.4002], ["V", "2e", 0.742, 0.25, 0.2181], ["O", "2e", 0.0369, 0.25, 0.1983], ["O", "2e", 0.261, 0.25, 0.6958], ["O", "2e", 0.4397, 0.25, 0.3242], ["O", "2e", 0.6765, 0.25, 0.0038], ["O", "2e", 0.8542, 0.25, 0.5325]], "relaxed_in": "r²SCAN+rVV10", "starting_structure": "a measured one from the Crystallography Open Database"}, "ground_state": {"method": "r²SCAN+rVV10", "program": "our DFT code", "energy_above_hull_meV_per_atom": 16, "magnetic_order": "none"}, "notes_on_the_results": {"notes": ["VASP then ran HSE06 on two of the defect's structures and on the perfect cell, with the atoms held. Those are the states that were stable in r²SCAN or might become so, and the hybrid hasn't tested any other charge. The valence-band top is the perfect cell's highest level, moved by r²SCAN's step from its k-point to the true top, and the gap of 2.9 eV is HSE06's by our DFT code.", "As the Fermi level rises through the gap, the defect's charge goes from +1 to 0. (+1/0) lies 2.09 eV above the valence-band top and 0.80 eV below the conduction-band bottom. No negative state was found to be stable in the gap (but no starting structure put a second electron into the first one's distortion).", "Counting from the valence-band top, the study from r²SCAN+rVV10's energies, in the same gap, has (+1/0) at 2.66 eV. That study's energy at a charge of 0 isn't plain r²SCAN's, whose self-interaction tends to spread a carrier. The trapped electron's energy is taken from its orbital, as calculated in the same structure without that carrier. Not all of that study's levels are settled.", "At a charge of +1, it has 1 V at 2.07 Å, where O had 1 V at 1.56 Å. At a charge of 0, with one unpaired electron and 72% of the atoms' spin on one V, it has 1 V at 2.09 Å, where O had 1 V at 1.56 Å, and lies 0.3 Å off the site.", "At a charge of 0, HSE06 leaves a force of 1.4 eV/Å, net of any in the perfect cell, on an atom, so that state might gain up to some tenths of an eV by relaxing.", "At a charge of −1 the extra electrons spread widely from each of the search's usual starting structures that settled in PBEsol, whose conduction band lies too low. So three distorted starting structures were relaxed again at a k-point where that band lies 0.33 eV higher. None gave a settled structure with those electrons localised in the gap. A DX centre isn't ruled out.", "The remaining notes are on the crystal's structure and ground state.", "The crystal lies 16 meV per atom above another structure of this formula, one from our own calculations in space group P4/n."]}, "run_times": {"this_property": ["Our DFT code, r²SCAN single point, 2 runs (14 atoms): 8 s (60 k-points) and 17 s (252 k-points) on 4 vCPUs.", "Our DFT code, r²SCAN single point with band energies (14 atoms, 60 k-points, bands at 137 k-points): 7 s on 16 vCPUs (AMD EPYC).", "Our DFT code, r²SCAN single point with band energies, 4 runs (14 atoms): from 6 s (60 k-points, bands at 10 k-points) to 11 s (108 k-points, bands at 4 k-points) on 4 vCPUs, summing to 37 s.", "Our DFT code, HSE06 single point with band energies (14 atoms, 72 k-points, bands at 6 k-points): 93 s on 16 vCPUs (AMD EPYC).", "Our DFT code, r²SCAN DFPT Γ-point phonons, permittivity and Born charges with their ground state (14 atoms, 96 k-points, further k-points of its own for the field's response): 23 s on 16 vCPUs (AMD EPYC).", "pydefect, finite-size charge corrections, 12 runs: 2 to 4 s each on 4 vCPUs, summing to 29 s.", "Its runs, timed or not, include those on the perfect crystal, and the semilocal search for the defect's structures."]}}